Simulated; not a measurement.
{"formula": "MgAlSi", "space_group": "Pnma", "property": "Seebeck coefficient against doping and temperature", "of": {"carriers": "holes"}, "method": {"name": "Boltzmann equation at a constant relaxation time, on r²SCAN's bands with spin–orbit coupling", "program": "The DFT code and BoltzTraP2 26.3.1", "known_error": "In our tests on six undoped semimetals at 300 K, it had the wrong sign in four, and missed the measured coefficients by 9 to 177 μV/K. In later tests with the DFT code on ScAs and WSi₂, whose bands overlap by over 1 eV, it had the right signs, and missed their small coefficients by up to 7 μV/K. Our only test on a doped crystal whose bands overlap by over 0.1 eV in r²SCAN was Cu₃SbSe₄, which is really a semiconductor, and there it missed measured coefficients by up to 340 μV/K."}, "notes": ["Each mass is that of one parabolic band with as many holes and the same conductivity or Seebeck coefficient. Those are of the holes alone, and count the undoped crystal's own among them. The Seebeck mass is null where no such band was found.", "The values without an axis are for grains of all orientations side by side.", "While one sign of carrier conducts, the coefficient depends on how the relaxation time changes with energy, and not on its length. The second set of values has scattering in proportion to the density of states, which in doped crystals missed measurements by more, nearly always falling short, and sometimes had the wrong sign. Among undoped semimetals it had the measured sign in CoSi, NbP, NbAs, TaAs and ScAs, but on r²SCAN's bands not in Fe₂VAl.", "Doping only moves the Fermi level in the static crystal's bands, which is crude at 10²¹ per cm³. Phonon drag and polarons are left out, and whether the crystal can be so doped or so heated isn't calculated."], "caution": "Some of these results are doubtful; see the notes after them.", "values": {"seebeck_coefficient_microvolt_per_K": null}, "structure": {"cell": {"a": 6.566, "b": 3.998, "c": 8.003}, "sites": [["Mg", "4c", 0.038, 0.25, 0.1743], ["Al", "4c", 0.1392, 0.25, 0.5674], ["Si", "4c", 0.2586, 0.25, 0.8783]], "relaxed_in": "r²SCAN", "starting_structure": "a calculated one from the Materials Project"}, "ground_state": {"method": "r²SCAN", "program": "dft", "energy_above_hull_meV_per_atom": 77, "magnetic_order": "none"}, "notes_on_the_results": {"notes": ["The interpolation misses further points by about 22 meV, which is more than our check allows. So the figures are only a guide, and aren't counted as this crystal's values.", "The undoped crystal's own electrons and holes change the coefficient by 10 μV/K or more up to 10²¹ per cm³ at 300 K, up to 10²¹ at 600 K and up to 10²¹ at 900 K, and the second set's often at heavier doping and lower temperature too. Those values, of which some even have their sign reversed, hang on the overlap, and on giving electrons and holes the same relaxation time. r²SCAN can close a real gap.", "The bands have an overlap of 2.20 eV, against an overlap of 2.04 eV without spin–orbit coupling. A narrow gap or an overlap can change much with the method, and these results with it.", "Within 0.3 eV of their top, the valence bands have maxima at a point near k = (0.1, 0.13, 0.42) (8 valleys), at a point near k = (0.5, 0.13, 0.5) (2 valleys, 0.17 eV lower) and at a point near k = (0.5, 0.13, 0.5) (2 valleys, 0.22 eV lower). Here k is in the reciprocal axes of the conventional cell. Valleys with a barrier of under 15 meV between them count as one.", "BoltzTraP2 interpolated the bands from 777 k-points that symmetry leaves distinct, and misses further points in and around the overlap by about 22 meV.", "If the real crystal has a gap, even HSE06 may leave it too narrow or closed, since the structure was relaxed without one, which can move the bonds that set it.", "The undoped values hang on the overlap, and the coefficient above all on the assumption that electrons and holes have the same relaxation time.", "No doping that was calculated gives the coefficient the carriers' own sign, so they have no power factor."]}, "run_times": {"this_property": ["r²SCAN+SOC single point with band energies, 4 runs (12 atoms, 240 k-points): from 17 s (bands at 45 k-points) to 33 s (bands at 248 k-points) on 16 vCPUs (AMD EPYC), summing to 1.8 min.", "BoltzTraP2, band interpolation and Boltzmann transport (12 atoms, 17 bands, 777 irreducible k-points): 28 s on 4 vCPUs (AMD EPYC).", "BoltzTraP2, band interpolation and search for valleys (12 atoms, 17 bands, 777 irreducible k-points): 21 s on 4 vCPUs (AMD EPYC).", "Together these used 31 vCPU-minutes."]}}